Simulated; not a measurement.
{"formula": "C8H12Br2O4", "space_group": "P2_1/c", "property": "point defect", "of": {"defect": "F on O's site", "site": ["O", "4e", 0.4451, 0.1373, 0.2637]}, "method": {"name": "HSE06 supercell at one k-point, with the atoms held where r²SCAN+rVV10 left them after a search in PBEsol, and corrected for its size", "program": "VASP 6.6.1, with our DFT code for the band gap and the permittivities, and pydefect 0.10.1 for the correction"}, "notes": ["Charges from +1 to −1 were calculated, in a supercell of 104 atoms whose images lie 8.7 Å apart. There, at one mean-value k-point, away from Γ, VASP relaxed twelve defect structures with PBEsol, and then, with r²SCAN+rVV10, the best at each charge that the defect held. A relaxation stops, often at its first step in the second functional, once it is predicted to gain under 4 meV more in the first or 8 meV in the second, and that gain is counted. One that runs out of steps may have up to 50 meV left. The size correction (after Kumagai and Oba) uses a static permittivity of 2.8 to 3.4 by axis. Of two sites it is on the one that is lowest at a charge of +1, by 0.91 eV in PBEsol. Its other charges were started only there, and on another site its levels may differ.", "Only the nearest neighbours are listed, so longer bonds may be left out.", "The remaining notes are on the crystal's structure and ground state.", "In a crystal of molecules, the gap in r²SCAN+rVV10 was typically 35 to 45% narrower than by G₀W₀ in our tests."], "caution": "Some of these results are doubtful; see the notes after them.", "structure": {"cell": {"a": 4.365, "b": 11.834, "c": 10.459, "beta": 90.84}, "sites": [["C", "4e", 0.0575, 0.0017, 0.3161], ["C", "4e", 0.0706, 0.0411, 0.4532], ["C", "4e", 0.2302, 0.0796, 0.2286], ["C", "4e", 0.2939, 0.1398, 0.0171], ["H", "4e", 0.0561, 0.6211, 0.0456], ["H", "4e", 0.1754, 0.0119, 0.7186], ["H", "4e", 0.1817, 0.124, 0.9256], ["H", "4e", 0.3072, 0.0609, 0.4805], ["H", "4e", 0.2836, 0.2291, 0.0417], ["H", "4e", 0.5322, 0.1122, 0.0167], ["O", "4e", 0.1243, 0.0745, 0.1089], ["O", "4e", 0.4451, 0.1373, 0.2637], ["Br", "4e", 0.2585, 0.6476, 0.7928]], "relaxed_in": "r²SCAN+rVV10", "starting_structure": "a measured one from the Crystallography Open Database"}, "values": {"host_band_gap_eV": 5.69, "stable_charges": [1, 0, -1], "transition_levels": [{"charges": "+1/0", "above_valence_band_eV": 2.45, "below_conduction_band_eV": 3.23}, {"charges": "0/-1", "above_valence_band_eV": 3.68, "below_conduction_band_eV": 2.0}]}, "ground_state": {"method": "r²SCAN+rVV10", "program": "our DFT code", "energy_above_hull_meV_per_atom": 206, "magnetic_order": "none"}, "notes_on_the_results": {"notes": ["VASP then ran HSE06 on three of the defect's structures and on the perfect cell, with the atoms held. Those are the states that were stable in r²SCAN or might become so, and the hybrid hasn't tested any other charge. The valence-band top is the perfect cell's highest level, moved by r²SCAN's step from its k-point to the true top, and the gap of 5.7 eV is HSE06's by our DFT code.", "As the Fermi level rises through the gap, the defect's charge goes from +1 to 0, then −1. (+1/0) lies 2.45 eV above the valence-band top and 3.23 eV below the conduction-band bottom. (0/−1) lies 3.68 eV above the valence-band top and 2.00 eV below the conduction-band bottom.", "Counting from the valence-band top, the study from r²SCAN+rVV10's energies, in the same gap, has (+1/0) at 2.31 eV; (0/−1) at 3.68 eV.", "At a charge of +1, it has 1 C at 1.31 Å, where O had 1 C at 1.21 Å. At a charge of 0, with one unpaired electron and 71% of the atoms' spin on one Br and one C, it has 1 C at 1.35 Å, where O had 1 C at 1.21 Å. At a charge of −1, it has 1 C at 1.38 Å, where O had 1 C at 1.21 Å, and one C atom has moved 1.1 Å off its site.", "At a charge of +1, HSE06 leaves a force of 0.7 eV/Å, net of any in the perfect cell, on an atom, so that state might gain up to some tenths of an eV by relaxing.", "At a charge of −1 at least one starting structure didn't settle, or rearranged the whole cell, and is left out.", "HSE06 often makes so wide a gap too narrow, by a few tenths of an eV or, in the widest, by over 2 eV, so levels may lie further from one edge or both than is given, and one just inside the true gap may be missed.", "The remaining notes are on the crystal's structure and ground state.", "Its volume ends 7% smaller than in the measured structure from which it began. The calculation leaves out thermal and zero-point expansion."], "on_the_method": {"known_error": "Twenty donors' levels were 0.13 eV from measured ones on average, but the eight deeper than 0.1 eV were 0.3 off and the worst 1.2."}}, "run_times": {"this_property": ["Our DFT code, r²SCAN single point, 2 runs (52 atoms): 7 s (20 k-points) and 10 s (84 k-points) on 16 vCPUs (AMD EPYC).", "Our DFT code, r²SCAN single point with band energies, 4 runs (52 atoms): from 6 s (20 k-points, bands at 10 k-points) to 22 s (20 k-points, bands at 58 k-points) on 16 vCPUs (AMD EPYC), summing to 52 s.", "Our DFT code, HSE06 single point with band energies (52 atoms, 12 k-points, bands at 2 k-points): 2.1 min on 16 vCPUs (AMD EPYC).", "Our DFT code, r²SCAN DFPT Γ-point phonons, permittivity and Born charges with their ground state (52 atoms, 20 k-points): 21 min on 16 vCPUs (Intel Xeon).", "pydefect, finite-size charge corrections, 14 runs: 2 to 4 s each on 4 vCPUs, summing to 33 s.", "Its runs, timed or not, include those on the perfect crystal, and the semilocal search for the defect's structures."]}}